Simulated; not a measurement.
{"formula": "Ag3PTe4", "space_group": "Pmn2_1", "property": "effective masses", "method": {"name": "r²SCAN+rVV10 without spin–orbit coupling or phonons, as the bare bands' conductivity masses, averaged over each edge's carriers at 300 K", "program": "The DFT code and BoltzTraP2 26.3.1"}, "notes": ["A carrier's mass is the harmonic mean over directions.", "The distance to the next band is the least at one k-point, among the states within 0.1 eV of the edge.", "A density-of-states mass gives the effective density of states at 300 K, and can lie under the conductivity mass where a band isn't parabolic.", "Spin–orbit coupling on its heavy atoms can change the masses markedly.", "The remaining notes are on the crystal's structure and ground state.", "The ground state's two gaps alone don't show whether spin–orbit coupling has inverted the bands.", "r²SCAN+rVV10 puts Cu's and Ag's filled d levels too high, so such a compound's gap is typically 0.6 to 1.1 eV too narrow, and can close.", "With spin–orbit coupling a gap in r²SCAN+rVV10 is usually too narrow, unless the bands are inverted, so it needn't be nearer the real one than the gap without."], "caution": "Some of these results are doubtful; see the notes after them.", "values": {"electron_mass_mₑ": 0.12, "electron_masses_by_direction_mₑ": {"along a": 0.086, "along b": 0.14, "along c": 0.18}, "electron_density_of_states_mass_mₑ": 0.1, "effective_density_of_conduction_states_at_300_K_per_cm3": 8.1e+17, "conduction_bottom_at": "Γ", "distance_to_the_next_conduction_band_eV": 0.33, "hole_mass_mₑ": 0.3, "hole_masses_by_direction_mₑ": {"along a": 0.13, "along b": 0.91, "along c": 1.3}, "hole_density_of_states_mass_mₑ": 0.5, "effective_density_of_valence_states_at_300_K_per_cm3": 8.8e+18, "valence_top_at": "Γ", "distance_to_the_next_valence_band_eV": 0.14}, "structure": {"cell": {"a": 8.651, "b": 7.583, "c": 7.243}, "sites": [["Ag", "2a", 0, 0.1494, 0], ["Ag", "4b", 0.2335, 0.3052, 0.4507], ["P", "2a", 0, 0.819, 0.4723], ["Te", "2a", 0, 0.1173, 0.6102], ["Te", "2a", 0, 0.8065, 0.1286], ["Te", "4b", 0.2344, 0.6547, 0.5783]], "relaxed_in": "r²SCAN+rVV10", "starting_structure": "a calculated one from the Open Quantum Materials Database"}, "ground_state": {"method": "r²SCAN+rVV10", "program": "dft", "energy_above_hull_meV_per_atom": 83, "magnetic_order": "none"}, "notes_on_the_results": {"notes": ["The gap of these bands, 0.17 eV, is well under HSE06's with spin–orbit coupling, 0.49, so a light band's mass is probably too light."], "on_the_method": {"known_error": "These bands' gap is far from HSE06's, which our tests don't cover, and a light band's mass can then be off by a factor of two or more."}}, "run_times": {"this_property": ["r²SCAN+rVV10 single point with band energies, 6 runs (16 atoms, 48 k-points): from 22 s (bands at 30 k-points) to 69 s (bands at 320 k-points) on 16 vCPUs (AMD EPYC), summing to 5.5 min.", "BoltzTraP2, band interpolation and Boltzmann transport (16 atoms, 6 bands, 560 irreducible k-points): 10 s on 4 vCPUs (AMD EPYC).", "Together these used 89 vCPU-minutes."]}}